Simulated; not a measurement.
{"formula": "YNbN2", "space_group": "P6_3/mmc", "property": "elastic stiffness", "method": {"name": "r²SCAN, from the stresses under strains of about 2% with the atoms relaxed, at 0 K", "program": "dft", "known_error": "In our tests of r²SCAN on semiconductors and insulators without moments, the bulk modulus was typically 6% from the measured one (167 crystals), and the shear modulus 4%, mostly too high (57)."}, "notes": ["The constants are the independent ones, in Voigt's notation, with x along a and y in the plane of a and b.", "The first three moduli are a polycrystal's, as Hill's means of Reuss's and Voigt's bounds, and they give the sound speeds and the Debye temperature. The hydrostatic bulk modulus is a single crystal's, in the limit of zero pressure. The minimum conductivity is Cahill's estimate of what vibrations alone would carry in the same solid fully disordered, at high temperature, and isn't the crystal's.", "An elastically stable crystal can still have unstable vibrations."], "caution": "The crystal's structure or ground state is in some doubt; see the notes after the results.", "values": {"bulk_modulus_GPa": 247, "shear_modulus_GPa": 167, "young_modulus_GPa": 409, "poisson_ratio": 0.22, "elastically_stable": true, "elastic_constants_GPa": {"C11": 452, "C12": 142, "C13": 128, "C33": 524, "C44": 170}, "density_g_per_cm3": 7.16, "hydrostatic_bulk_modulus_GPa": 246, "bulk_modulus_bounds_GPa": [246, 247], "shear_modulus_bounds_GPa": [167, 168], "universal_anisotropy_index": 0.03, "bulk_over_shear_modulus": 1.48, "young_moduli_along_x_y_z_GPa": [392, 392, 470], "linear_compressibilities_along_x_y_z_per_TPa": [1.42, 1.42, 1.22], "longitudinal_sound_speed_km_per_s": 8.1, "transverse_sound_speed_km_per_s": 4.83, "mean_sound_speed_km_per_s": 5.35, "debye_temperature_K": 692, "minimum_lattice_thermal_conductivity_W_per_m_K": 1.9}, "structure": {"cell": {"a": 3.188, "c": 11.062}, "sites": [["Y", "2a", 0, 0, 0], ["Nb", "2c", "1/3", "2/3", 0.25], ["N", "4f", "1/3", "2/3", 0.632]], "relaxed_in": "r²SCAN", "starting_structure": "a calculated one, made by putting other elements into a structure from the Materials Project or the Crystallography Open Database and relaxing it with the learned potential PET-OMat"}, "ground_state": {"method": "r²SCAN", "program": "dft", "energy_above_hull_meV_per_atom": 0, "magnetic_order": "none"}, "notes_on_the_results": {"notes": ["The remaining notes are on the crystal's structure and ground state.", "In r²SCAN, a gap as narrow as this crystal's is often half the real one, or less."]}, "run_times": {"this_property": ["r²SCAN relaxation in a fixed cell for the elastic constants, 4 runs (8 atoms, 2,646 k-points): from 17 s (3 steps) to 99 s (5 steps) on 16 vCPUs (AMD EPYC), summing to 3.8 min."]}}